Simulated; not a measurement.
{"formula": "Ca6HfO8", "space_group": "Fm-3m", "property": "lattice thermal conductivity", "of": {"temperature_K": 300}, "method": {"name": "the phonons' Boltzmann equation with three-phonon, four-phonon and isotope scattering, and wave-like tunnelling between branches, on forces from r²SCAN", "program": "The DFT code, phono3py 4.13 and FourPhonon 1.3, with our own scripts for the force constants", "known_error": "In our test of r²SCAN near 300 K on 44 crystals that are bonded in three dimensions, it lay typically 13% above single crystals' measured values and 50% above polycrystals', and one in ten was off by a factor of 2."}, "notes": ["The crystal is taken as perfectly ordered, and any mixing of its elements on one kind of site, as in a solid solution, would usually lower the conductivity, and greatly if their masses differ widely.", "The conductivity is a mean over directions, for the perfect lattice as it is at 0 K, whether or not that survives to this temperature.", "The force constants were fitted to the forces in 42 randomly displaced supercells, with Born charges found by perturbation theory with r²SCAN.", "The strongest bonds set the cubic forces' share, which says little of a loosely held atom.", "The carriers' medians are weighted by the heat that each mode carries, and that of the free path needn't be the product of the other two. These medians follow whichever modes still carry the heat, so more scattering can raise them.", "Branches are counted from the lowest at each wavevector.", "The phonons' mesh has 729 wavevectors, and a listed mode's share of the heat is that of all its equivalent wavevectors together. The modes nearest Γ also stand for the longer waves that the mesh misses, so their shares, and those of the lowest frequencies, depend on the mesh.", "Tunnelling between branches is in the conductivity, and is left out of the shares of the heat and of the medians.", "The grains' walls are taken to scatter every phonon.", "An element's sites are numbered in the order in which the structure lists them.", "Wavevectors q are in the reciprocal axes of the conventional cell.", "The values leave out spin–orbit coupling.", "The remaining notes are on the crystal's structure and ground state.", "The gap in r²SCAN is typically 20 to 30% too narrow, by our tests."], "structure": {"cell": {"a": 9.529}, "sites": [["Ca", "24d", 0, 0.25, 0.25], ["Hf", "4a", 0, 0, 0], ["O", "8c", 0.25, 0.25, 0.25], ["O", "24e", 0.2202, 0, 0]], "relaxed_in": "r²SCAN", "starting_structure": "a calculated one from the Materials Project"}, "values": {"conductivity_W_per_m_K": 7.6, "isotopically_pure_conductivity_W_per_m_K": 7.6, "conductivity_in_100_nm_grains_W_per_m_K": 4.5, "frequency_below_which_heat_is_carried_in_100_nm_grains_cm-1": {"50%": 91, "90%": 260}, "percent_of_heat_by_the_lowest_three_branches_in_100_nm_grains": 71, "lattice_thermal_diffusivity_mm2_per_s": 3.2, "isochoric_heat_capacity_MJ_per_m3_K": 2.36, "heat_carriers": {"median_free_path_nm": 53, "median_speed_km_per_s": 3.9, "median_lifetime_ps": 12, "percent_of_heat_capacity_that_carries_half_the_heat": 0.58}, "frequency_below_which_heat_is_carried_cm-1": {"50%": 69, "90%": 204}, "percent_of_heat_by_frequency_cm-1": {"0 to 50": 35, "50 to 100": 37, "100 to 150": 14, "150 to 200": 4, "200 to 250": 4, "250 to 300": 2, "over 300": 5}, "percent_of_heat_by_branch": {"1": 22, "2": 35, "3": 26, "4": 1, "5": 0, "6": 1, "7 to 45": 14}, "modes_that_carry_the_most_heat": [{"branch": 3, "at": "q = (1/9, 1/9, 1/9)", "equivalent_wavevectors": 8, "frequency_cm-1": 47, "speed_km_per_s": 6.9, "lifetime_ps": 45, "percent_of_heat": 11.3}, {"branch": 1, "at": "q = (2/9, 0, 0)", "equivalent_wavevectors": 6, "frequency_cm-1": 32, "speed_km_per_s": 4.0, "lifetime_ps": 92, "percent_of_heat": 5.6}, {"branch": 2, "at": "q = (2/9, 0, 0)", "equivalent_wavevectors": 6, "frequency_cm-1": 32, "speed_km_per_s": 4.0, "lifetime_ps": 92, "percent_of_heat": 5.6}, {"branch": 2, "at": "q = (2/9, 2/9, 0)", "equivalent_wavevectors": 12, "frequency_cm-1": 46, "speed_km_per_s": 4.1, "lifetime_ps": 47, "percent_of_heat": 4.8}, {"branch": 1, "at": "q = (1/9, 1/9, 1/9)", "equivalent_wavevectors": 8, "frequency_cm-1": 28, "speed_km_per_s": 4.0, "lifetime_ps": 39, "percent_of_heat": 3.3}, {"branch": 2, "at": "q = (1/9, 1/9, 1/9)", "equivalent_wavevectors": 8, "frequency_cm-1": 28, "speed_km_per_s": 4.0, "lifetime_ps": 39, "percent_of_heat": 3.3}, {"branch": 1, "at": "q = (1/3, 1/9, 1/9)", "equivalent_wavevectors": 24, "frequency_cm-1": 52, "speed_km_per_s": 3.7, "lifetime_ps": 21, "percent_of_heat": 3.2}, {"branch": 3, "at": "q = (1/3, 1/9, 1/9)", "equivalent_wavevectors": 24, "frequency_cm-1": 86, "speed_km_per_s": 5.7, "lifetime_ps": 8.4, "percent_of_heat": 3.1}], "heat_capacity_weighted_anharmonic_linewidth_percent_of_frequency": 1.8, "cubic_forces_at_classical_thermal_displacements_percent_of_harmonic": 15, "four_phonon_percent_of_heat_carrying_phonons_scattering": 4, "tunnelling_percent_of_conductivity": 5}, "ground_state": {"method": "r²SCAN", "program": "dft", "energy_above_hull_meV_per_atom": 12, "magnetic_order": "none"}, "notes_on_the_results": {"notes": ["The conductivity would be 4% higher without four-phonon scattering, and unchanged in the relaxation-time approximation.", "Our own correction for the longest sound waves, which phono3py's mesh samples poorly, gives 15% of the conductivity.", "Tunnelling isn't calculated again for the mean values without four-phonon scattering, with one isotope of each element and in grains, but is held at 0.36 W/(m K).", "By the fitted force constants, the lowest optical mode at Γ is 121 cm⁻¹, with 97% of its kinetic energy on Ca; and the lowest mode of the waves that double the cell, at L, is 88 cm⁻¹, moving the atoms mostly across the wavevector, with 53% of its kinetic energy on Hf, 33% on Ca and 14% on O (12% on O2).", "A separate calculation of its harmonic spectrum, by frozen waves, found no imaginary mode at its own wavevectors."]}, "run_times": {"this_property": ["Drawing of randomly displaced supercells: 1 s on 4 vCPUs (AMD EPYC).", "r²SCAN single point, 34 runs: from 12 s (60 atoms, 2 k-points) to 31 s (75 atoms, 2 k-points) on 4 vCPUs (AMD EPYC), summing to 10 min.", "r²SCAN single point, 12 runs: from 10 s (75 atoms, 4 k-points) to 24 s (75 atoms, 2×2×2 k-mesh) on 16 vCPUs (AMD EPYC), summing to 2.7 min.", "r²SCAN DFPT permittivity and Born charges with their ground state (15 atoms, 4×4×4 k-mesh, further k-points of its own for the field's response): 11 s on 16 vCPUs (AMD EPYC).", "phono3py and FourPhonon, phonon Boltzmann transport with three-phonon scattering and randomly sampled four-phonon processes, after a fit of force constants to given forces (15 atoms, 729 three-phonon q-points): 95 s on 16 vCPUs (AMD EPYC).", "Together these used 1.9 vCPU-hours."]}}